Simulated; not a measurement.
{"material": "amorphous HfSiO₄", "defect": "Sn in place of Si", "method": "These results are calculated by density functional theory, in the hybrid HSE06 unless a key names another functional. The film is modelled by 6 periodic cells, with no surface, which were chosen from 8 for a low energy, a wide gap and few dangling bonds. First the learned potential PET-MAD-S 1.6 quenched them from the melt at about 70 K/ps, with springs to keep hot anions from pairing. r²SCAN then aged each by keeping whichever of over 100 local disturbances lowered it, and r²SCAN+rVV10 relaxed it to zero stress. Plain r²SCAN then relaxed its atoms once more. Each site is a random Si atom of a cell. The film only relaxes about the defect, and isn't melted or annealed with it, so an impurity that was there during growth may be bonded otherwise. Our plane-wave PAW DFT code relaxed each charge at fixed volume and spin, first in r²SCAN (500 eV) from distorted starts and from the neighbouring charges' structures, and then in HSE06 (450 eV) from the best of those, at Γ. Spin–orbit coupling and zero-point motion are left out. Charged cells have Kumagai and Oba's correction, and vertical levels that of Gake et al., both in our own code, with the film's dielectric constants from perturbation theory in r²SCAN, at Γ in one to three of its cells.", "known_error": "In our tests, mostly on vacancies, H and main-group guests in oxides and nitrides, a site's thermodynamic level in HSE06 moved by 0.05 eV in VASP at the same structures (root mean square), by 0.2 in a cell four times as large, and by 0.2 with 60% more starts, which moved a mean of six sites by 0.1. Most hardly moved, and a few by 1 eV or more. Those starts moved HSE06's vertical levels by 0.4 eV, and formation energies in both HSE06 and r²SCAN by 0.2, apart from two sites in Si₃N₄. Where we compared them, HSE06's gaps of such cells lay from about 1.5 eV under measured ones (SiO₂ and AlN) to about 1 over (Nb₂O₅), so whether a level near an edge is in a real film's gap isn't settled.", "check_against_measurements": "In HSE06, eleven vertical levels in amorphous oxides were 0.9 eV from measured absorption, photoemission and detrapping energies (root mean square), which misses our bar of 0.6, though an absorption also has the attraction that these leave out. The error in a change was 1.2 eV, against 2.1 for predicting none. HSE06's thermodynamic levels in two silicate glasses failed against redox potentials in melts: under 80% of pairs were in order, and changes were worse than predicting none. A melt compensates each charge and these cells don't, and the errors follow the defect's charge, by about 1 eV for each unit.", "definitions": "A level is the Fermi level at which two relaxed charges are equal in energy, whatever barrier lies between them. A vertical level keeps the atoms of its first charge, and has no attraction between electron and hole. Each method's edges are its own highest filled and lowest empty levels of the same cell with nothing added. They can be tail states, and they and the film's own traps can lie on the miscoordinated atoms that a fast quench leaves. U is the level at which a charge gains an electron less that at which it loses one. It is given only at sites where every carrier is on or beside the defect, and the spin on the Sn changes in both steps with no bond between anions made or broken, so its mean needn't be the difference of the mean levels. A carrier counts as spread if under about half of it lies in a sphere of 15 atoms' volume. So small a cell can't hold a shallow, hydrogen-like state. A state with no unpaired electron is spin-restricted. Each method has its own state of each charge, which is the lowest that it found, except that one with a spread carrier has to be 0.7 eV lower to count, and one with a carrier trapped elsewhere 0.5 eV. Charges that weren't tried can be lower, as the film itself can trap further carriers. A bond is any contact within 0.45 Å of the covalent radii's sum that no third atom bridges at over 80°. Formation energies have the Fermi level at the method's own valence edge, and exchange atoms with grey Sn and Si. They leave out what the glass itself gained, where undoing the defect shows a gain. If the Sn held all the change, its formal valence would be the charge plus 4. An atom's spin or share is that in its Voronoi cell.", "charges_tried": ["+1", "0", "−1", "−2"], "site": "2 of 6", "place_angstrom": [7.13, 9.71, 6.02], "bonds_of_the_Si_that_was_there_in_r2scan": "O at 1.59, O at 1.61, O at 1.64, O at 1.65 Å", "the_host_cells_atoms_by_number_of_bonds_in_r2scan": {"Hf": {"5": 3, "6": 8, "7": 5, "8": 2}, "O": {"2": 35, "3": 32, "4": 5}, "Si": {"4": 18}}, "structure_before_relaxing_made_from_the_r2scan_host": {"lattice_angstrom": [[11.216, -0.168, -0.146], [-0.168, 11.274, -0.493], [-0.139, -0.49, 11.715]], "positions_angstrom": {"Hf1": [1.93, 1.25, 8.39], "Hf2": [2.91, 9.06, 1.54], "Hf3": [10.09, 8.39, 4.92], "Hf4": [0.16, 4.84, 1.02], "Hf5": [9.53, 5.81, 10.0], "Hf6": [2.87, 10.13, 9.76], "Hf7": [6.29, 4.38, 2.33], "Hf8": [3.73, 6.86, 9.02], "Hf9": [10.75, 9.46, 1.72], "Hf10": [5.75, 0.67, 1.84], "Hf11": [1.45, 8.65, 7.02], "Hf12": [9.83, 2.53, 3.53], "Hf13": [9.43, 9.12, 8.58], "Hf14": [6.83, 5.53, 8.17], "Hf15": [1.08, 7.36, 10.75], "Hf16": [6.08, 7.21, 0.32], "Hf17": [0.97, 0.13, 5.03], "Hf18": [6.47, 8.53, 9.3], "O19": [9.74, 5.62, 2.14], "O20": [7.27, 0.01, 6.18], "O21": [1.06, 9.47, 5.3], "O22": [1.35, 10.7, 2.19], "O23": [5.61, 6.73, 10.04], "O24": [9.31, 8.12, 2.23], "O25": [11.22, 6.27, -0.28], "O26": [7.49, 9.39, 7.6], "O27": [4.58, 8.04, 1.12], "O28": [2.6, 1.83, 1.89], "O29": [9.45, 2.21, 8.17], "O30": [4.78, 4.81, 3.42], "O31": [7.71, 4.03, 3.76], "O32": [6.89, 4.81, 6.34], "O33": [3.09, 2.79, 7.92], "O34": [0.94, 1.02, 6.74], "O35": [7.64, 3.45, 0.33], "O36": [2.51, 5.75, 4.5], "O37": [10.19, -0.3, 8.95], "O38": [7.93, 9.89, 9.94], "O39": [8.47, 1.25, 4.09], "O40": [7.17, 4.47, 9.86], "O41": [9.7, 3.88, 11.03], "O42": [3.83, 0.64, 9.33], "O43": [7.16, 6.43, 2.04], "O44": [5.62, 9.14, 5.75], "O45": [0.48, 1.97, 9.48], "O46": [6.55, 2.37, 5.43], "O47": [9.89, 2.95, 1.48], "O48": [4.76, 4.96, 8.35], "O49": [11.25, 4.01, 7.08], "O50": [0.69, 6.78, 6.68], "O51": [2.0, 0.77, -0.49], "O52": [8.05, 7.11, 8.97], "O53": [5.71, 2.35, 10.27], "O54": [11.26, 1.35, 3.76], "O55": [1.95, -0.84, 8.53], "O56": [7.51, 0.28, 1.08], "O57": [3.42, 7.96, 6.87], "O58": [9.55, 10.2, 0.39], "O59": [0.28, 7.05, 3.86], "O60": [8.51, 6.8, -0.02], "O61": [8.97, 4.82, 8.13], "O62": [2.76, 0.8, 4.42], "O63": [4.92, 6.66, 5.15], "O64": [4.0, 4.26, 5.93], "O65": [10.4, 7.92, 9.88], "O66": [4.52, 8.95, 9.31], "O67": [2.79, 6.28, 10.58], "O68": [2.41, 8.95, 11.32], "O69": [0.91, 8.43, 1.08], "O70": [9.02, 3.35, 5.86], "O71": [3.8, 10.9, 1.83], "O72": [0.2, 5.91, 9.16], "O73": [5.77, 7.29, 7.58], "O74": [6.1, 0.27, 3.76], "O75": [1.98, 8.13, 9.0], "O76": [10.45, 9.96, 3.64], "O77": [1.57, 5.7, 2.08], "O78": [9.32, 1.36, 10.7], "O79": [4.89, 0.57, -0.14], "O80": [2.42, 5.34, 7.86], "O81": [9.3, 6.49, 4.73], "O82": [10.82, 4.25, 3.93], "O83": [3.54, 2.85, -0.38], "O84": [6.97, 9.04, -0.13], "O85": [8.25, 8.99, 5.14], "O86": [5.72, 2.57, 1.97], "O87": [-0.79, 8.85, 7.06], "O88": [5.74, 5.06, 0.31], "O89": [2.63, 7.98, 3.17], "O90": [1.11, 3.29, 0.37], "Si91": [7.08, 0.92, 4.85], "Si92": [2.23, 2.15, 0.32], "Si93": [10.29, 5.73, 3.76], "Si94": [9.19, 3.06, 0.0], "Si95": [7.47, 3.69, 5.36], "Si96": [4.91, 7.8, 6.26], "Si97": [8.21, -0.95, 0.35], "Si98": [8.7, 6.79, 1.59], "Si99": [3.6, 4.21, 7.48], "Si100": [6.42, 3.61, 10.97], "Si101": [4.05, 5.35, 4.75], "Si102": [10.17, 1.27, 9.29], "Si103": [1.81, 6.64, 3.36], "Si104": [4.61, 1.87, -1.09], "Si105": [2.7, 0.56, 2.85], "Si106": [0.77, 5.55, 7.69], "Si107": [9.69, 3.58, 7.34], "Sn108": [7.13, 9.71, 6.02]}}, "gap_in_hse06_ev": 6.01, "gap_in_r2scan_ev": 4.84, "levels": [{"charges": "+1/0", "above_valence_edge_in_hse06_ev": 0.74, "below_conduction_edge_in_hse06_ev": 5.27, "above_valence_edge_in_r2scan_ev": 0.06, "notes_on_hse06": ["Here a carrier lies mainly on the film's atoms beyond the defect's first neighbours at charge +1, in a trap that the film has anyway or that the defect made."]}, {"charges": "0/−1", "above_valence_edge_in_hse06_ev": 4.21, "below_conduction_edge_in_hse06_ev": 1.8, "above_valence_edge_in_r2scan_ev": 3.22}, {"charges": "−1/−2", "above_valence_edge_in_hse06_ev": 3.61, "below_conduction_edge_in_hse06_ev": 2.4, "above_valence_edge_in_r2scan_ev": 2.8}, {"charges": "0/−2", "above_valence_edge_in_hse06_ev": 3.91, "below_conduction_edge_in_hse06_ev": 2.1, "above_valence_edge_in_r2scan_ev": 3.01}], "vertical_levels": [{"from_charge": "0", "to_charge": "−1", "above_valence_edge_in_hse06_ev": 6.29, "below_conduction_edge_in_hse06_ev": -0.28, "notes_on_hse06": ["Here it lies within the conduction band."]}, {"from_charge": "−1", "to_charge": "0", "above_valence_edge_in_hse06_ev": 2.15, "below_conduction_edge_in_hse06_ev": 3.86}, {"from_charge": "−1", "to_charge": "−2", "above_valence_edge_in_hse06_ev": 5.66, "below_conduction_edge_in_hse06_ev": 0.35}, {"from_charge": "−2", "to_charge": "−1", "above_valence_edge_in_hse06_ev": 1.61, "below_conduction_edge_in_hse06_ev": 4.4}], "u_by_charge_in_hse06_ev": {"−1": -0.6}, "states_in_hse06": [{"charge": "+1", "unpaired_electrons": 1, "carriers": "some trapped elsewhere in the film", "lowest_of_the_charges_tried_at_fermi_levels": "below 0.74 eV", "formation_energy_in_r2scan_ev": 5.18, "correction_included_in_hse06_ev": 0.32, "bonds_of_the_added_Sn": "O at 1.88, O at 1.92, O at 1.95, O at 1.95 Å", "atoms_with_most_spin": [{"atom": "O65", "spin": 0.83, "from_the_added_atom_angstrom": 5.3, "bonds": "Hf at 2.26, Hf at 2.26, Hf at 2.40 Å"}, {"atom": "O72", "spin": 0.13, "from_the_added_atom_angstrom": 6.3, "bonds": "Si at 1.64, Hf at 2.15, Hf at 2.39 Å"}], "other_minima": [{"uncorrected_energy_over_this_in_hse06_ev": 0.14, "unpaired_electrons": 1}], "unpaired_electrons_tried_in_either_method": [1], "starts": {"HSE06": 3, "r²SCAN": 11}, "largest_force_ev_per_angstrom": 0.027, "relaxed_positions_of_atoms_that_moved_over_0.15_angstrom": {"Hf1": [1.96, 1.26, 8.59], "Hf3": [10.51, 8.17, 5.29], "Hf6": [3.05, 10.17, 9.86], "Hf9": [10.74, 9.33, 1.97], "Hf11": [1.73, 8.76, 7.14], "Hf13": [9.29, 9.21, 8.28], "Hf17": [1.03, 0.08, 5.16], "Hf18": [6.54, 8.49, 9.46], "O20": [7.79, 0.13, 5.81], "O21": [1.31, 9.41, 5.35], "O22": [1.34, 10.63, 2.37], "O26": [7.15, 9.73, 7.96], "O28": [2.34, 1.76, 1.83], "O29": [9.34, 2.32, 8.1], "O30": [4.67, 4.62, 3.45], "O31": [7.62, 4.18, 3.76], "O33": [2.99, 2.89, 8.17], "O34": [1.1, 0.93, 6.87], "O37": [9.91, -0.21, 8.68], "O38": [8.26, 9.62, 10.07], "O39": [8.33, 1.48, 3.61], "O42": [3.97, 0.72, 9.36], "O44": [5.4, 8.97, 5.5], "O45": [0.33, 1.95, 9.44], "O46": [6.54, 2.33, 5.28], "O47": [10.06, 2.94, 1.38], "O49": [11.16, 4.15, 7.05], "O50": [0.68, 6.89, 6.53], "O51": [2.06, 0.96, -0.73], "O53": [5.85, 2.33, 10.35], "O54": [11.15, 1.2, 3.93], "O55": [2.26, -0.81, 8.58], "O57": [3.52, 7.74, 7.02], "O58": [9.62, 10.2, 0.65], "O63": [4.89, 6.43, 5.2], "O64": [3.8, 4.13, 5.99], "O68": [2.34, 9.07, 11.39], "O72": [0.05, 6.18, 9.05], "O73": [5.95, 7.31, 7.51], "O74": [6.14, 0.11, 3.72], "O76": [10.47, 9.72, 3.94], "O83": [3.71, 2.85, -0.21], "O85": [8.75, 8.74, 6.21], "O87": [-0.28, 8.94, 7.4], "O90": [1.24, 3.44, 0.19], "Si91": [7.15, 0.98, 4.59], "Si96": [4.93, 7.62, 6.25], "Si97": [8.34, -1.04, 0.45], "Si99": [3.46, 4.25, 7.56], "Si101": [3.95, 5.18, 4.77], "Si102": [10.02, 1.31, 9.18], "Si106": [0.68, 5.7, 7.62]}}, {"charge": "0", "unpaired_electrons": 0, "lowest_of_the_charges_tried_at_fermi_levels": "above 0.74 eV and below 3.91 eV", "formation_energy_in_r2scan_ev": 5.24, "bonds_of_the_added_Sn": "O at 1.88, O at 1.90, O at 1.93, O at 1.95 Å", "unpaired_electrons_tried_in_either_method": [0], "starts": {"HSE06": 1, "r²SCAN": 14}, "largest_force_ev_per_angstrom": 0.034, "relaxed_positions_of_atoms_that_moved_over_0.15_angstrom": {"O20": [7.27, 0.42, 6.18], "O31": [7.78, 4.19, 3.71], "O32": [6.92, 4.96, 6.3], "O39": [8.34, 1.41, 3.93], "O44": [5.22, 9.2, 5.71], "O46": [6.44, 2.62, 5.25], "O57": [3.33, 7.81, 6.98], "O85": [8.36, 8.9, 4.91], "Si91": [6.98, 1.16, 4.77], "Si95": [7.49, 3.86, 5.29], "Sn108": [7.04, 9.81, 5.89]}}, {"charge": "−1", "unpaired_electrons": 1, "carriers": "on or beside the defect", "formation_energy_in_r2scan_ev": 8.46, "correction_included_in_hse06_ev": 0.03, "bonds_of_the_added_Sn": "O at 1.96, O at 2.06, O at 2.06, O at 2.06 Å", "atoms_with_most_spin": [{"atom": "Sn108", "spin": 0.52}, {"atom": "O44", "spin": 0.16, "from_the_added_atom_angstrom": 2.1, "bonds": "Si at 1.59, Sn at 2.06 Å"}, {"atom": "O85", "spin": 0.13, "from_the_added_atom_angstrom": 2.1, "bonds": "Hf at 1.99, Sn at 2.06, Hf at 2.14 Å"}], "unpaired_electrons_tried_in_either_method": [1], "starts": {"HSE06": 1, "r²SCAN": 21}, "largest_force_ev_per_angstrom": 0.015, "relaxed_positions_of_atoms_that_moved_over_0.15_angstrom": {"Hf1": [1.99, 1.25, 8.55], "Hf3": [10.58, 8.13, 5.33], "Hf4": [0.21, 4.89, 0.88], "Hf6": [3.06, 10.16, 9.83], "Hf8": [3.72, 6.82, 9.17], "Hf9": [10.72, 9.36, 1.94], "Hf11": [1.8, 8.76, 7.12], "Hf13": [9.37, 9.15, 8.32], "Hf15": [0.98, 7.53, 10.75], "Hf17": [1.04, 0.05, 5.14], "O20": [7.68, 0.11, 5.96], "O21": [1.38, 9.4, 5.31], "O22": [1.35, 10.62, 2.37], "O26": [7.25, 9.57, 7.8], "O28": [2.33, 1.72, 1.79], "O34": [1.09, 0.91, 6.85], "O37": [10.01, -0.23, 8.75], "O38": [8.15, 9.74, 10.03], "O39": [8.36, 1.42, 3.71], "O42": [3.99, 0.73, 9.39], "O44": [5.1, 9.18, 5.86], "O45": [0.37, 1.99, 9.38], "O47": [10.05, 2.94, 1.38], "O50": [0.7, 6.84, 6.54], "O51": [2.05, 0.97, -0.78], "O53": [5.87, 2.29, 10.41], "O54": [11.15, 1.17, 3.88], "O55": [2.35, -0.79, 8.51], "O57": [3.45, 7.53, 7.09], "O58": [9.6, 10.26, 0.63], "O67": [2.65, 6.35, 10.69], "O68": [2.28, 9.15, 11.38], "O72": [0.14, 6.02, 9.05], "O75": [2.07, 8.22, 9.1], "O76": [10.5, 9.68, 3.94], "O83": [3.7, 2.85, -0.21], "O85": [8.92, 8.63, 6.3], "O87": [-0.15, 8.97, 7.42], "O90": [1.23, 3.42, 0.17], "Si91": [7.16, 0.95, 4.7], "Si102": [10.07, 1.3, 9.17], "Sn108": [7.13, 9.49, 5.75]}}, {"charge": "−2", "unpaired_electrons": 0, "carriers": "on or beside the defect", "lowest_of_the_charges_tried_at_fermi_levels": "above 3.91 eV", "formation_energy_in_r2scan_ev": 11.26, "correction_included_in_hse06_ev": 0.37, "bonds_of_the_added_Sn": "O at 2.01, O at 2.08, O at 2.10 Å", "unpaired_electrons_tried_in_either_method": [0, 2], "starts": {"HSE06": 1, "r²SCAN": 34}, "largest_force_ev_per_angstrom": 0.019, "relaxed_positions_of_atoms_that_moved_over_0.15_angstrom": {"Hf3": [10.65, 8.16, 5.38], "Hf4": [0.19, 4.92, 0.87], "Hf6": [3.04, 10.15, 9.81], "Hf8": [3.71, 6.78, 9.27], "Hf9": [10.71, 9.37, 1.94], "Hf11": [2.05, 8.71, 7.04], "Hf13": [9.43, 9.19, 8.26], "Hf15": [0.94, 7.55, 10.72], "Hf17": [1.04, 0.02, 5.13], "O20": [7.77, -0.04, 5.86], "O21": [1.34, 9.38, 5.31], "O22": [1.35, 10.62, 2.34], "O26": [7.25, 9.59, 7.81], "O27": [4.59, 8.17, 1.02], "O28": [2.34, 1.73, 1.79], "O29": [9.35, 2.32, 8.13], "O32": [6.77, 4.68, 6.36], "O34": [1.09, 0.91, 6.82], "O37": [10.07, -0.2, 8.75], "O38": [8.18, 9.74, 10.02], "O39": [8.36, 1.43, 3.69], "O42": [3.99, 0.7, 9.39], "O44": [4.04, 9.17, 6.29], "O45": [0.41, 2.04, 9.35], "O47": [10.05, 2.96, 1.39], "O49": [11.12, 4.11, 6.96], "O50": [0.78, 6.81, 6.55], "O51": [2.03, 0.97, -0.78], "O53": [5.85, 2.3, 10.41], "O54": [11.17, 1.19, 3.88], "O55": [2.29, -0.81, 8.53], "O57": [3.38, 7.07, 7.22], "O58": [9.59, 10.3, 0.64], "O66": [4.56, 8.85, 9.47], "O67": [2.58, 6.34, 10.75], "O68": [2.23, 9.17, 11.36], "O72": [0.08, 6.04, 9.03], "O74": [6.16, 0.12, 3.73], "O75": [2.1, 8.2, 9.09], "O76": [10.51, 9.7, 3.92], "O80": [2.21, 5.09, 8.03], "O81": [9.46, 6.5, 4.79], "O83": [3.67, 2.86, -0.24], "O85": [8.97, 8.74, 6.26], "O87": [-0.06, 8.95, 7.42], "O89": [2.72, 7.9, 3.06], "O90": [1.21, 3.43, 0.18], "Si91": [7.2, 0.87, 4.7], "Si96": [4.68, 7.71, 6.43], "Sn108": [7.05, 9.34, 5.73]}}]}